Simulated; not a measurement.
{"formula": "UOBr", "space_group": "R-3m", "property": "plasma frequency and Fermi velocity", "method": {"name": "r²SCAN+rVV10", "program": "The DFT code and BoltzTraP2 26.3.1", "known_error": "In our tests on 28 metals, its plasma frequencies missed the measured ones by 13% in the median and were mostly too high, most of all in the magnets Fe and FeSn, at 1.7 and 2.6 times the measured."}, "notes": ["The sums over the Fermi surface are at 300 K, without spin–orbit coupling. The plasma frequency is Drude's, unscreened. All electrons are taken to have one mean free path λ, which isn't calculated. Correlations that make electrons heavier are left out.", "In reality an actinide's 5f bands are much changed by spin–orbit coupling and by correlation, which are left out, so these figures are only a rough guide wherever those bands reach the Fermi level.", "These are the figures of the magnetic order that is given, and can change much with that order.", "The remaining notes are on the crystal's structure and ground state.", "A partly filled 5f shell has several states in r²SCAN, and a calculation can end in one that is up to 0.1 eV per atom above the lowest, with another gap and another ranking of the magnetic orders.", "The ground state's moments on uranium are the spins alone, without the orbital moments that spin–orbit coupling brings. The real moments on uranium, and their order, may be quite different, or they may vanish.", "r²SCAN+rVV10 can give a metal moments that are too large, or that the real one lacks, and can choose the wrong order."], "caution": "Some of these results are doubtful; see the notes after them.", "structure": {"cell": {"a": 3.891, "c": 30.765}, "sites": [["U", "6c", 0, 0, 0.2155], ["O", "6c", 0, 0, 0.1361], ["Br", "6c", 0, 0, 0.3846]], "relaxed_in": "r²SCAN+rVV10", "starting_structure": "a calculated one, made by putting other elements into a structure from the Materials Project or the Crystallography Open Database and relaxing it with the learned potential PET-OMat"}, "values": {"plasma_frequency_eV": 0.36, "rms_fermi_velocity_1e5_m_per_s": 2.14, "resistivity_times_mean_free_path_1e-16_ohm_m2": null, "lowest_plasma_frequency_eV": 0.01, "highest_plasma_frequency_eV": 0.43, "resistivity_times_mean_free_path_along_best_axis_1e-16_ohm_m2": 671, "resistivity_times_mean_free_path_along_worst_axis_1e-16_ohm_m2": null}, "ground_state": {"method": "r²SCAN+rVV10", "program": "dft", "energy_above_hull_meV_per_atom": 25, "magnetic_order": "antiferromagnetic"}, "notes_on_the_results": {"notes": ["The plasma frequency is 0.43 eV in the ab plane and 0.01 along c, with a root mean square of 0.36. On their own k-mesh, these sums have 0.024 states per eV and atom at the Fermi level.", "The resistivity times λ is 671 × 10⁻¹⁶ Ω m² in the ab plane and over 100000 along c, with a harmonic mean of 1000. A product of over 999 isn't given as a value, since it is only rough, and the k-mesh's noise can make it far too low.", "These figures aren't quite converged: between the two densest k-meshes that were used, the lowest, the middle and the highest plasma frequency differ by 0.00, 0.03 and 0.03 eV, and their root mean square by 6%.", "A plasma frequency under 0.2 eV may be mostly the k-mesh's noise.", "A check of the slopes at some points suggests that the interpolation makes the plasma frequency about 5% too low.", "In this method it has few carriers, whose number rests on a slight overlap of the bands, so these figures are only rough.", "The remaining notes are on the crystal's structure and ground state.", "The crystal lies 25 meV per atom above another structure of this formula, one built by analogy with a form of PuOBr, in space group P4/nmm.", "r²SCAN puts the filled 5f levels of uranium too high and the empty ones too low, which can close a gap. Such salts are usually insulators, so the real crystal may well have a gap.", "Spin–orbit coupling takes the ground state's density of states at the Fermi level from 0.05 to 0.22 per eV per atom."]}, "run_times": {"this_property": ["r²SCAN+rVV10 single point with band energies, 16 runs (6 atoms, 784 k-points, spin-polarised): from 14 s (bands at 72 k-points) to 53 s (bands at 1,711 k-points) on 16 vCPUs, summing to 8.6 min.", "BoltzTraP2, band interpolation and Boltzmann transport, 5 runs (6 atoms, 8 bands): from 4 s (198 irreducible k-points) to 80 s (3,000 irreducible k-points) on 4 vCPUs (AMD EPYC), summing to 1.7 min.", "BoltzTraP2, band interpolation and Boltzmann transport (6 atoms, 8 bands, 8,556 irreducible k-points): 5.0 min on 32 vCPUs (AMD EPYC).", "Together these used 5.1 vCPU-hours."]}}